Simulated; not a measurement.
{"formula": "C9H11BrN2O3", "space_group": "P-1", "property": "band gap under pressure", "method": {"name": "r²SCAN+rVV10, from cells of slightly less and more volume with the shape and atoms relaxed, at 0 K", "program": "dft", "known_error": "In our tests of r²SCAN on nine mostly stiff crystals without moments, the gap's dE/d ln V was on average 1.0 eV from the measured one and its dE/dP 7 meV per GPa, though a soft crystal's error per GPa can be many times that."}, "notes": ["Its molecules, chains or layers are only weakly bound to one another, so the modulus, and any slope per GPa, is rough.", "The remaining notes are on the crystal's structure and ground state.", "In a crystal of molecules, the gap in r²SCAN+rVV10 was typically 35 to 45% narrower than by G₀W₀ in our tests."], "caution": "Some of these results are doubtful; see the notes after them.", "values": {"gap_slope_with_pressure_meV_per_GPa": -48.5, "gap_slope_with_log_volume_eV": 0.69, "least_direct_gap_slope_with_log_volume_eV": 0.66, "hydrostatic_bulk_modulus_GPa": 14.3}, "structure": {"cell": {"a": 7.738, "b": 7.735, "c": 9.165, "alpha": 102.03, "beta": 97.97, "gamma": 108}, "sites": [["C", "2i", 0.0039, 0.3652, 0.2095], ["C", "2i", 0.149, 0.907, 0.2515], ["C", "2i", 0.1711, 0.6072, 0.8574], ["C", "2i", 0.217, 0.9811, 0.5348], ["C", "2i", 0.2572, 0.5107, 0.7412], ["C", "2i", 0.3544, 0.1124, 0.6547], ["C", "2i", 0.4113, 0.1819, 0.4376], ["C", "2i", 0.4779, 0.239, 0.595], ["C", "2i", 0.4839, 0.2672, 0.3212], ["H", "2i", 0.083, 0.7649, 0.261], ["H", "2i", 0.0427, 0.9579, 0.2048], ["H", "2i", 0.1015, 0.859, 0.5343], ["H", "2i", 0.1388, 0.5241, 0.9399], ["H", "2i", 0.155, 0.3793, 0.6669], ["H", "2i", 0.1883, 0.2601, 0.1509], ["H", "2i", 0.2437, 0.9048, 0.1746], ["H", "2i", 0.2714, 0.7446, 0.924], ["H", "2i", 0.257, 0.5994, 0.5379], ["H", "2i", 0.368, 0.4777, 0.8033], ["H", "2i", 0.4029, 0.6385, 0.3419], ["O", "2i", 0.0686, 0.2742, 0.1043], ["O", "2i", 0.0795, 0.4221, 0.3453], ["O", "2i", 0.3844, 0.2418, 0.1931], ["N", "2i", 0.2524, 0.0251, 0.4032], ["N", "2i", 0.3358, 0.6239, 0.643], ["Br", "2i", 0.3686, 0.1262, 0.863]], "relaxed_in": "r²SCAN+rVV10", "starting_structure": "a measured one from the Crystallography Open Database"}, "ground_state": {"method": "r²SCAN+rVV10", "program": "dft", "energy_above_hull_meV_per_atom": 230, "band_gap_eV": 3.47, "magnetic_order": "none"}, "notes_on_the_results": {"notes": ["With 2% less and more volume (steps of 0.02 in ln V), and the shape and atoms relaxed, the pressure changes by +0.31 and −0.26 GPa, which is a bulk modulus of 14.3 GPa. Each 1% of volume changes a by 0.08%, b by 0.67% and c by 0.17%, and the angles too.", "The r²SCAN+rVV10 gap changes by −14 meV when squeezed and by +14 meV when stretched, so dE/d ln V is 0.69 eV and dE/dP is −48.5 meV per GPa.", "The least direct gap changes by −13 meV when squeezed and by +13 meV when stretched, so its dE/d ln V is 0.66 eV and its dE/dP is −45.8 meV per GPa.", "A slope of under 1 eV in the volume is within the method's error, so even its sign is unsure.", "The remaining notes are on the crystal's structure and ground state.", "Its volume ends 6% smaller than in the measured structure from which it began. The calculation leaves out thermal and zero-point expansion."]}, "run_times": {"this_property": ["r²SCAN+rVV10 relaxation in a fixed cell, 11 runs (52 atoms, 80 k-points): from 28 s (1 step) to 4.0 min (11 steps) on 16 vCPUs (Intel Xeon), summing to 20 min.", "r²SCAN+rVV10 single point with band energies, 3 runs (52 atoms, 3×3×3 k-mesh, bands at 52 k-points): 11 to 34 s each on 16 vCPUs (Intel Xeon), summing to 63 s.", "Together these used 5.6 vCPU-hours."]}}